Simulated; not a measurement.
{"formula": "Ba4TiP4", "space_group": "P-43n", "property": "lattice thermal conductivity", "of": {"temperature_K": 300}, "method": {"name": "the phonons' Boltzmann equation with three-phonon, four-phonon and isotope scattering, and wave-like tunnelling between branches, on forces from r²SCAN+rVV10", "program": "The DFT code, phono3py 4.13 and FourPhonon 1.3, with our own scripts for the force constants", "known_error": "In our test of r²SCAN near 300 K on 44 crystals that are bonded in three dimensions, it lay typically 13% above single crystals' measured values and 50% above polycrystals', and one in ten was off by a factor of 2."}, "notes": ["The conductivity is a mean over directions, for the perfect lattice as it is at 0 K, whether or not that survives to this temperature.", "The force constants were fitted to the forces in 20 randomly displaced supercells, with Born charges found by perturbation theory with r²SCAN.", "The strongest bonds set the cubic forces' share, which says little of a loosely held atom.", "The carriers' medians are weighted by the heat that each mode carries, and that of the free path needn't be the product of the other two. These medians follow whichever modes still carry the heat, so more scattering can raise them.", "Branches are counted from the lowest at each wavevector.", "The phonons' mesh has 125 wavevectors, and a listed mode's share of the heat is that of all its equivalent wavevectors together. The modes nearest Γ also stand for the longer waves that the mesh misses, so their shares, and those of the lowest frequencies, depend on the mesh.", "Tunnelling between branches is in the conductivity, and is left out of the shares of the heat and of the medians.", "An element's sites are numbered in the order in which the structure lists them.", "Wavevectors q are in the reciprocal axes of the conventional cell.", "The remaining notes are on the crystal's structure and ground state.", "The gap in r²SCAN+rVV10 is typically 20 to 30% too narrow, by our tests."], "structure": {"cell": {"a": 13.169}, "sites": [["Ba", "8e", 0.1493, 0.1493, 0.1493], ["Ba", "24i", 0.0911, 0.3508, 0.8634], ["Ti", "2a", 0, 0, 0], ["Ti", "6c", 0.25, 0.5, 0], ["P", "8e", 0.3952, 0.3952, 0.3952], ["P", "24i", 0.1039, 0.3501, 0.6109]], "relaxed_in": "r²SCAN+rVV10", "starting_structure": "a measured one from the Crystallography Open Database"}, "values": {"conductivity_W_per_m_K": 2.0, "isotopically_pure_conductivity_W_per_m_K": 2.0, "conductivity_in_100_nm_grains_W_per_m_K": 1.1, "frequency_below_which_heat_is_carried_in_100_nm_grains_cm-1": {"50%": 29, "90%": 56}, "percent_of_heat_by_the_lowest_three_branches_in_100_nm_grains": 66, "lattice_thermal_diffusivity_mm2_per_s": 1.6, "isochoric_heat_capacity_MJ_per_m3_K": 1.23, "heat_carriers": {"median_free_path_nm": 120, "median_speed_km_per_s": 2.0, "median_lifetime_ps": 47, "percent_of_heat_capacity_that_carries_half_the_heat": 0.34}, "frequency_below_which_heat_is_carried_cm-1": {"50%": 27, "90%": 44}, "percent_of_heat_by_frequency_cm-1": {"0 to 10": 13, "10 to 20": 13, "20 to 30": 40, "30 to 40": 19, "40 to 50": 9, "50 to 60": 2, "over 60": 4}, "percent_of_heat_by_branch": {"1": 29, "2": 21, "3": 31, "4": 4, "5": 3, "6": 2, "7 to 216": 10}, "modes_that_carry_the_most_heat": [{"branch": 3, "at": "q = (1/5, 1/5, 0)", "equivalent_wavevectors": 12, "frequency_cm-1": 29, "speed_km_per_s": 3.9, "lifetime_ps": 50, "percent_of_heat": 11.9}, {"branch": 3, "at": "q = (1/5, 0, 0)", "equivalent_wavevectors": 6, "frequency_cm-1": 22, "speed_km_per_s": 4.2, "lifetime_ps": 48, "percent_of_heat": 8.0}, {"branch": 1, "at": "q = (1/5, 1/5, 0)", "equivalent_wavevectors": 12, "frequency_cm-1": 14, "speed_km_per_s": 2.0, "lifetime_ps": 110, "percent_of_heat": 7.1}, {"branch": 1, "at": "q = (1/5, 0, 0)", "equivalent_wavevectors": 6, "frequency_cm-1": 10, "speed_km_per_s": 1.9, "lifetime_ps": 180, "percent_of_heat": 6.3}, {"branch": 2, "at": "q = (1/5, 0, 0)", "equivalent_wavevectors": 6, "frequency_cm-1": 10, "speed_km_per_s": 1.9, "lifetime_ps": 180, "percent_of_heat": 6.3}, {"branch": 3, "at": "q = (1/5, 1/5, 1/5)", "equivalent_wavevectors": 8, "frequency_cm-1": 34, "speed_km_per_s": 3.7, "lifetime_ps": 48, "percent_of_heat": 6.3}, {"branch": 1, "at": "q = (2/5, 1/5, 0)", "equivalent_wavevectors": 24, "frequency_cm-1": 22, "speed_km_per_s": 1.9, "lifetime_ps": 66, "percent_of_heat": 5.8}, {"branch": 2, "at": "q = (2/5, 1/5, 0)", "equivalent_wavevectors": 24, "frequency_cm-1": 25, "speed_km_per_s": 2.3, "lifetime_ps": 28, "percent_of_heat": 3.6}], "heat_capacity_weighted_anharmonic_linewidth_percent_of_frequency": 2.9, "cubic_forces_at_classical_thermal_displacements_percent_of_harmonic": 18, "four_phonon_percent_of_heat_carrying_phonons_scattering": 5, "tunnelling_percent_of_conductivity": 14}, "ground_state": {"method": "r²SCAN+rVV10", "program": "dft", "energy_above_hull_meV_per_atom": 0, "magnetic_order": "none"}, "notes_on_the_results": {"notes": ["The conductivity would be 5% higher without four-phonon scattering, and unchanged in the relaxation-time approximation.", "Our own correction for the longest sound waves, which phono3py's mesh samples poorly, gives 17% of the conductivity.", "The grains' walls are taken to scatter every phonon. The conductivity in grains includes 0.27 W/(m K) of tunnelling, which was calculated again with the walls' scattering added to the modes' widths.", "Tunnelling isn't calculated again for the mean values without four-phonon scattering and with one isotope of each element, but is held at 0.27 W/(m K).", "By the fitted force constants, the lowest optical mode at Γ is 38 cm⁻¹, with 76% of its kinetic energy on Ba (49% on Ba2 and 26% on Ba1) and 19% on P (11% on P2); and the lowest mode of the waves that double the cell, at X, is 24 cm⁻¹, moving the atoms mostly across the wavevector, with 77% of its kinetic energy on Ba (56% on Ba2 and 21% on Ba1) and 17% on P (13% on P2). Under 40 cm⁻¹ the fit can be off by tens of cm⁻¹, and can hide a weak instability. A mode can be low because its atoms are heavy, so these shares needn't show which atom is held most loosely.", "A separate calculation of its harmonic spectrum, by frozen waves, found no imaginary mode at its own wavevectors."]}, "run_times": {"this_property": ["Drawing of randomly displaced supercells: 6 s on 4 vCPUs (Intel Xeon).", "r²SCAN+rVV10 single point, 24 runs: from 27 s (216 atoms, 1 k-point) to 6.1 min (360 atoms, 2 k-points) on 16 vCPUs, summing to 70 min.", "r²SCAN DFPT permittivity and Born charges with their ground state (72 atoms, 3×3×3 k-mesh, further k-points of its own for the field's response): 2.8 min on 16 vCPUs (Intel Xeon).", "phono3py and FourPhonon, phonon Boltzmann transport with three-phonon scattering and randomly sampled four-phonon processes, after a fit of force constants to given forces (72 atoms, 125 three-phonon q-points): 14 min on 16 vCPUs (AMD EPYC).", "Together these used 23 vCPU-hours."]}}